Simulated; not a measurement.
{"material": "amorphous Si₄₈B₂₇N₂₅ at 2.576 g/cm³", "family": "covalent amorphous films", "design": {"base": "Si", "second": "N", "second_percent": 25, "third": "B", "third_percent": 27, "fourth": null, "fourth_percent": 0, "packing": 98}, "nominal_atomic_percent": {"B": 27.0, "N": 25.0, "Si": 48.0}, "method": "Learned potentials (NEPs) cooled 6 melts of about 100 atoms (starting temperature 3200 to 3600 K) at 7 to 120 K/ps, at the design's density. Of several coolings of each, the amorphous one of lowest energy was annealed by the learned potential PET-MAD. The amorphous ones were 6 from NEP89. r²SCAN+rVV10 then relaxed each glass's atoms at 0 K. Springs hindered gas molecules from forming while it was hot, and where there is Si they also hinder any O from bonding to C or H. The density is an input. So fast a quench leaves far more dangling bonds than a real film has, and the composition may really crystallise or unmix. VASP then calculated the cells in r²SCAN+rVV10 at one k-point, without spin. A learned potential proposes how the ions follow a strain or a field, and directions in which it slides are pinned. That can leave one cell's modulus a fifth too high. The moduli are Voigt's averages, an upper bound. Neighbours are counted within 0.4 Å of the sum of their covalent radii but not across four-membered rings, and their means are over the atoms other than hydrogen. The mean bond length averages each kind of bond's median, and leaves out bonds to hydrogen. The formation energy is from the elements' crystals and molecules, with no correction. The electrons' responses are plain r²SCAN's. The spectrum is of independent electrons on a finer mesh, with the empty bands raised by HSE06's shift. The index is at 633 nm, from ε∞ in a finite field, with that spectrum's dispersion.", "check_against_measurements": {"summary": "Against measurements on deposited films, at their measured densities, this method's mean error, and its root-mean-square error in a change, were: Young's modulus 15% high and 31% (9 cases, and 4 with no value); index 31% high and 76% (10 cases, and 7 with no value); dielectric constant κ 4% low and 23% (13 cases, and 1 with no value). Over amorphous materials of all sorts, they were 1% high and 2% for 50 bond lengths, and 1% high and 13% for 53 coordination numbers. The index did no better than predicting no change. No formation energy or thermal conductivity was compared.", "properties": {"Young's modulus": {"bar": "missed, with an error in a change of 31%, against a bar of 22% and 143% for predicting no change", "least_change_taken_as_resolved": "37%"}, "dielectric constant κ": {"bar": "missed, with an error in a change of 23%, against a bar of 15% and 40% for predicting no change", "least_change_taken_as_resolved": "27%"}, "mean bond length": {"bar": "missed, with an error in a change of 2.7% among films, against a bar of 2% and 22% for predicting no change", "least_change_taken_as_resolved": "4%"}, "mean coordination number": {"bar": "missed, with an error in a change of 13% (15% among films), against a bar of 10% and 69% for predicting no change", "least_change_taken_as_resolved": "17%"}}, "failed": {"refractive index": "an error in a change of 76%, against a bar of 3.5% and 18% for predicting no change"}}, "density_g_per_cm3": {"mean": 2.576, "standard_error": 0.0, "cells": 6}, "youngs_modulus_gpa": {"mean": 169.36, "standard_error": 4.96, "cells": 6}, "mean_coordination": {"mean": 3.78, "standard_error": 0.021, "cells": 6}, "mean_bond_length_angstrom": {"mean": 1.94, "standard_error": 0.004, "cells": 6}, "formation_energy_ev_per_atom": {"mean": -0.243, "standard_error": 0.01, "cells": 6}, "pressure_gpa": {"mean": 1.51, "standard_error": 0.986, "cells": 6}, "neighbours": {"B": {"B": {"number": 1.148, "median_distance_angstrom": 1.745}, "N": {"number": 1.191, "median_distance_angstrom": 1.453}, "Si": {"number": 1.543, "median_distance_angstrom": 2.051}}, "N": {"B": {"number": 1.287, "median_distance_angstrom": 1.453}, "Si": {"number": 1.76, "median_distance_angstrom": 1.746}}, "Si": {"B": {"number": 0.868, "median_distance_angstrom": 2.051}, "N": {"number": 0.917, "median_distance_angstrom": 1.746}, "Si": {"number": 2.319, "median_distance_angstrom": 2.347}}}, "notes_on_the_results": {"remarks": ["Cell 1 gave no response to a field. Its gap in r²SCAN is under 0.25 eV, which is too narrow for a finite field.", "Cell 2 gave no response to a field. Its ε∞ was very uneven or far too large, as a level in the gap can make it, and is left out.", "Cell 3 gave no response to a field. Its ε∞ was very uneven or far too large, as a level in the gap can make it, and is left out.", "Cell 4 gave no response to a field. Its gap in r²SCAN is under 0.25 eV, which is too narrow for a finite field.", "HSE06's highest filled and lowest empty levels at Γ, which may be a defect's, lie 0.53, 0.72, 0.62, 0.46 eV apart in the cells. It puts the six levels on each side of the gap 0.41 eV further apart, on average, than r²SCAN does."]}, "run_times": ["melt and quenches on learned NEPs in LAMMPS, and an anneal on PET-MAD-S 1.6, 6 runs (100 atoms): 2,459 to 4,652 s each on 4 vCPUs (AMD EPYC, Intel Xeon).", "r²SCAN+rVV10 relaxation in VASP, 6 runs (100 atoms): 414 to 856 s each on 16 vCPUs (AMD EPYC, Intel Xeon).", "r²SCAN response to a field in VASP, with no result, 2 runs: 46 to 52 s each on 16 vCPUs (AMD EPYC, Intel Xeon).", "r²SCAN+rVV10 elastic constants in VASP, 6 runs (100 atoms): 479 to 1,155 s each on 16 vCPUs (AMD EPYC, Intel Xeon).", "HSE06 levels in VASP, 4 runs (100 atoms): 72 to 110 s each on 16 vCPUs (AMD EPYC).", "r²SCAN optical spectrum in VASP, 4 runs (100 atoms): 342 to 447 s each on 16 vCPUs (AMD EPYC, Intel Xeon).", "r²SCAN response to a field in VASP, 2 runs (100 atoms): 1,015 to 2,037 s each on 16 vCPUs (AMD EPYC, Intel Xeon).", "r²SCAN+rVV10 force constants in VASP, 2 runs (100 atoms): 700 to 947 s each on 16 vCPUs (AMD EPYC)."]}